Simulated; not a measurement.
{"formula": "CaTa2O(P4O13)(P2O7)", "space_group": "C2/m", "property": "point defect", "of": {"defect": "Li on Ca's site"}, "method": {"name": "r²SCAN supercell at one k-point, searched from several starting structures in PBEsol, corrected for its size, and set against HSE06's band edges", "program": "VASP 6.6.1, with our DFT code for the band edges and the permittivity, and pydefect 0.10.1 for the correction", "known_error": "Twenty-four acceptors' levels were 0.26 eV from measured ones on average, and mostly too deep, and localised holes were up to 0.8 eV too deep; formation energies were 0.5 eV off for Schottky and Frenkel pairs, nearly all in halides, and a like calculation of neutral oxygen vacancies was 0.8 eV off."}, "notes": ["Charges from +1 to −1 were calculated, in a supercell of 120 atoms whose images lie 10.6 Å apart. There, at one mean-value k-point, away from Γ, VASP relaxed nine defect structures with PBEsol, and then, with r²SCAN, the best at each charge that the defect held. A relaxation stops, often at its first step in the second functional, once it is predicted to gain under 4 meV more in the first or 8 meV in the second, and that gain is counted. One that runs out of steps may have up to 50 meV left. The size correction (after Kumagai and Oba) uses a static permittivity of 6.7 to 7.9 by axis.", "Only the nearest neighbours are listed, so longer bonds may be left out. In such a compound of Ta, HSE06's gap may be too wide as well as too narrow, and the levels' depths err with it. The edges' error also passes into the formation energies of charged states, and of those with a shallow or localised carrier.", "The remaining notes are on the crystal's structure and ground state.", "In a wide-gap oxide of Ti, V, Nb, Ta, Mo or W, the gap in r²SCAN is typically 0 to 15% below the measured edge of absorption, by our tests."], "caution": "Some of these results are doubtful; see the notes after them.", "values": {"host_band_gap_eV": 4.82, "stable_charges": [0, -1], "further_charges_may_be_stable": true, "transition_levels": [{"charges": "0/-1", "above_valence_band_eV": 2.02, "below_conduction_band_eV": 2.79, "kind": "hole localised at the defect"}], "formation_energy_with_fermi_level_at_valence_band_top_eV": {"0": 1.62, "-1": 3.64}, "formation_energy_with_fermi_level_in_mid_gap_eV": 1.23, "growth_for_these_energies": {"favours_the_defect": "most", "chemical_potentials_from_elements_at_0_K_eV": {"Li": -4.69, "Ca": -9.03}, "in_equilibrium_with": ["O₂ gas at 1000 K and 1 bar", "solid TaO(PO₄) from the Materials Project", "solid P₂O₅ from the Materials Project", "solid Li₂Ta₂(P₂O₇)₃ (structure by analogy)"]}, "unpaired_electrons": {"0": 1, "-1": 0}, "capture_of_a_carrier": {"charge_before": 0, "captures": "electron", "zero_phonon_line_eV": 2.79, "relaxation_energy_eV": 1.43, "mean_phonon_energy_meV": 102, "huang_rhys_factor": 14.0, "classical_barrier_to_nonradiative_capture_eV": 0.32, "emission_peak_if_radiative_eV": 1.36, "emission_width_at_300_K_eV": 0.92}}, "structure": {"cell": {"a": 13.312, "b": 10.642, "c": 12.413, "beta": 96.08}, "sites": [["Ca", "4i", 0.2248, 0, 0.6334], ["Ta", "4g", 0, 0.2444, 0], ["Ta", "4i", 0.2867, 0, 0.3209], ["P", "4i", 0.1403, 0, 0.9088], ["P", "4i", 0.3434, 0, 0.043], ["P", "8j", 0.0597, 0.2644, 0.6027], ["P", "8j", 0.1108, 0.2399, 0.267], ["O", "4h", 0, 0.3321, 0.5], ["O", "4i", 0.1265, 0, 0.7896], ["O", "4i", 0.2595, 0, 0.9428], ["O", "4i", 0.2779, 0, 0.4601], ["O", "4i", 0.2974, 0, 0.1463], ["O", "8j", 0.0245, 0.1956, 0.3385], ["O", "8j", 0.0573, 0.2386, 0.1497], ["O", "8j", 0.0943, 0.3815, 0.9722], ["O", "8j", 0.0988, 0.1161, 0.9647], ["O", "8j", 0.1014, 0.3701, 0.6764], ["O", "8j", 0.1306, 0.1702, 0.5689], ["O", "8j", 0.1518, 0.364, 0.2991], ["O", "8j", 0.185, 0.1312, 0.2774]], "relaxed_in": "r²SCAN", "starting_structure": "a guess, made by putting other elements into another crystal's structure, and relaxing or resizing it with learned potentials"}, "ground_state": {"method": "r²SCAN", "program": "our DFT code", "energy_above_hull_meV_per_atom": 0, "magnetic_order": "none"}, "notes_on_the_results": {"notes": ["Aligned by the mean electrostatic potential, HSE06's valence-band top lies 0.81 eV below r²SCAN's, and its conduction-band bottom 0.31 eV above r²SCAN's, whose gap is 3.70 eV with the supercell's settings. These values leave out spin–orbit coupling, which narrows the ground state's gap by 0.04 eV. Unless it is said below, a deep level stays put while those edges move, so its depth changes by that edge's shift.", "At the level (0/−1) the hole is localised on a single O (one with 1 Li and 1 P neighbours). Its energy is taken from the orbital that it empties, in the distorted cell with that orbital filled, since r²SCAN would spread it out, and moves with the valence-band top from r²SCAN to HSE06. It isn't known whether the defect can turn positive, since no starting structure put a second hole into the first one's distortion.", "At a charge of −1, it has 5 O at 2.07 to 2.22 Å, where Ca had 6 O at 2.28 to 2.45 Å (of which 1 O is now 2.82 Å away), and lies 0.3 Å off the site. At a charge of 0 the defect has the localised hole. 79% of its orbital is on one O, with 8% on another O nearby. The first O's bond to P, of 1.46 Å, lengthens by 0.10 Å, and its bond to Li, of 2.12 Å, lengthens by 0.24 Å. The angle between those two bonds opens from 159° to 169°.", "At a charge of 0 the defect can capture an electron from the conduction-band bottom, which frees 2.79 eV. The atoms then move, by 2.7 amu^½ Å in mass-weighted distance, and give 1.43 eV to phonons, so the emission peaks at 1.36 eV. Of that relaxation, 0.35 eV is the correction for the cell's size, mostly for the ions' polarisation beyond it. The motion and its forces are only those within the cell. By the forces that set off that motion, the phonons' mean energy is 102 meV, and so the Huang–Rhys factor is 14. That makes the band 0.90 eV wide at half its height in the cold, and 0.92 eV at 300 K. The two states' parabolas cross 0.32 eV up, which is the classical barrier to capture without light. Any error in HSE06's gap passes into these energies. Stiff modes rule the phonons' mean energy, so the Huang–Rhys factor is a lower bound. The electron is taken from its band's edge, though by this method it first traps itself in this crystal, by 0.63 eV, which would lower the zero-phonon line by as much. In our tests in GaN, this method's emission peaks were 0.15 to 0.9 eV too low.", "By this method a hole also traps itself in the perfect crystal, by 1.19 eV, so no more than the rest of its depth binds it to the defect.", "O₂ is taken as no richer than at 1000 K and 1 bar, and all else is at 0 K. With the Fermi level less than 1.18 eV below the conduction-band bottom its energy is below zero, so it would form until it had pushed the Fermi level back."]}, "run_times": {"this_property": ["Our DFT code, r²SCAN single point (60 atoms, 16 k-points): 8 s on 16 vCPUs (AMD EPYC).", "Our DFT code, HSE06 single point with band energies (60 atoms, 9 k-points, bands at 1 k-point): 4.2 min on 32 vCPUs (Intel Xeon).", "Our DFT code, r²SCAN single point with band energies (60 atoms, 30 k-points, bands at 4 k-points): 17 s on 16 vCPUs (AMD EPYC).", "Our DFT code, r²SCAN DFPT Γ-point phonons, permittivity and Born charges with their ground state (60 atoms, 16 k-points, further k-points of its own for the field's response): 7.6 min on 16 vCPUs (Intel Xeon).", "pydefect, finite-size charge corrections, 16 runs: 2 to 3 s each on 4 vCPUs (AMD EPYC), summing to 37 s.", "Its runs, timed or not, include those on the perfect crystal, and any on an element, but not those behind its hull of competing phases."]}}